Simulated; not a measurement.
{"formula": "VPd6Ag", "space_group": "P4/mmm", "property": "plasma frequency and Fermi velocity", "method": {"name": "r²SCAN", "program": "The DFT code and BoltzTraP2 26.3.1", "known_error": "In our tests on 28 metals, its plasma frequencies missed the measured ones by 13% in the median and were mostly too high, most of all in the magnets Fe and FeSn, at 1.7 and 2.6 times the measured."}, "notes": ["BoltzTraP2 interpolated the bands from 3888 irreducible k-points. The sums over the Fermi surface are at 300 K, without spin–orbit coupling. The plasma frequency is Drude's, unscreened. All electrons are taken to have one mean free path λ, which isn't calculated. Correlations that make electrons heavier are left out.", "These are the figures of the magnetic order that is given, and can change much with that order.", "The remaining notes are on the crystal's structure and ground state.", "r²SCAN can give a metal moments that are too large, or that the real one lacks, and can choose the wrong order."], "values": {"plasma_frequency_eV": 3.69, "rms_fermi_velocity_1e5_m_per_s": 2.87, "resistivity_times_mean_free_path_1e-16_ohm_m2": 12.0, "lowest_plasma_frequency_eV": 2.52, "highest_plasma_frequency_eV": 4.15, "resistivity_times_mean_free_path_along_best_axis_1e-16_ohm_m2": 9.92, "resistivity_times_mean_free_path_along_worst_axis_1e-16_ohm_m2": 20.8}, "structure": {"cell": {"a": 3.903, "c": 7.853}, "sites": [["V", "1a", 0, 0, 0], ["Pd", "1c", 0.5, 0.5, 0], ["Pd", "1d", 0.5, 0.5, 0.5], ["Pd", "4i", 0, 0.5, 0.2381], ["Ag", "1b", 0, 0, 0.5]], "relaxed_in": "r²SCAN", "starting_structure": "a calculated one from the Alexandria database"}, "ground_state": {"method": "r²SCAN", "program": "dft", "energy_above_hull_meV_per_atom": 7, "magnetic_order": "antiferromagnetic"}, "notes_on_the_results": {"notes": ["The plasma frequency is 4.15 eV in the ab plane and 2.52 along c, with a root mean square of 3.69. On their own k-mesh, these sums have 0.94 states per eV and atom at the Fermi level.", "The resistivity times λ is 9.92 × 10⁻¹⁶ Ω m² in the ab plane and 20.8 along c, with a harmonic mean of 12.0."]}, "run_times": {"this_property": ["r²SCAN single point with band energies, 37 runs (16 atoms, 392 k-points, spin-polarised): from 24 s (bands at 40 k-points) to 85 s (bands at 259 k-points) on 16 vCPUs (AMD EPYC), summing to 37 min.", "BoltzTraP2, band interpolation and Boltzmann transport, 5 runs (16 atoms, 32 bands): from 5 s (40 irreducible k-points) to 23 s (1,443 irreducible k-points) on 4 vCPUs (AMD EPYC), summing to 47 s.", "BoltzTraP2, band interpolation and Boltzmann transport (16 atoms, 32 bands, 3,888 irreducible k-points): 87 s on 32 vCPUs (AMD EPYC).", "Together these used 11 vCPU-hours."]}}